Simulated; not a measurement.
{"reaction": "[GaH2Br]2 → 2 GaH2Br", "what": "Splitting the dimer of bromodihydridogallium, in the gas", "about": "Each species is calculated as one uncharged molecule in vacuum, in its lowest form found, whatever its form in a real solid, liquid or vapour. Molecules are chosen to fill series, and some have never been made.", "series": ["Splitting the dimer of MH2Br, in the gas", "Splitting the dimer of GaBrZ2, in the gas", "Splitting the dimer of GaH2Z, in the gas"], "method": {"program": "The DFT code, in Gaussian basis sets, with all electrons and scalar relativity (X2C).", "structures": "Shapes, conformers and spins were searched with the learned potential OrbMol-v2. The lowest few of each spin were then relaxed in PBE0-D3(BJ), which also gave the harmonic vibrations. That used x2c-TZVPPall on C and H, and the energies' basis on other atoms.", "energies": "Single points on those structures, each with a search for lower electronic states, in x2c-TZVPPall (quadruple zeta from K on) with added diffuse functions, and with no counterpoise correction. Open shells are unrestricted, and so is a singlet where that lowers it. Each species has the spin that is lowest in ωB97M-V, which is the main method. ωB97M(2) is a double hybrid.", "CCSD(T)": "On restricted Hartree–Fock orbitals, in x2c-TZVPPall, plus MP2's change on going to x2c-QZVPPall with added diffuse functions. Hf to Hg instead have cc-pwCVTZ-PP and cc-pwCVQZ-PP, with core potentials. The valence is correlated, with any shells just under it, and the rest is frozen. It isn't extrapolated to a complete basis.", "thermal_terms": "An ideal gas at 1 bar, of rigid rotors with PBE0-D3(BJ)'s unscaled harmonic vibrations. The entropy of modes under about 100 cm⁻¹ is damped by Grimme's formula. Only one conformer counts, so entropies and free energies of floppy molecules are rough. All the methods share these terms, and the spin–orbit shift.", "charges_and_bond_orders": "Intrinsic charges and spin populations come from the DFT code's own form of intrinsic atomic orbitals, and bond orders are Wiberg–Mayer indices in similar orbitals.", "spin_orbit_coupling": "Only degenerate radicals' first-order lowering is counted, from their PBE0 orbitals, or for a free atom from the DFT code's built-in PBE atom."}, "check_against_measurements": "This reaction counts as unchecked, as the check had too few cases like it. On 20 measured enthalpies of splitting dimers (halides of Li, Na, K, Al, Ga, In, Sn and Fe, and Al2Me6), ωB97M-V is off by a mean of 5 kJ/mol (3.1%), and passes the marks that were set beforehand.", "check_of_the_search": "Of 139 random reactions that were searched again, with 2.5 times the effort and other random starts, 0 of 263 species and 2 of 32 saddles came out over 4 kJ/mol lower. The largest fall in a barrier was 41 kJ/mol (13%). The reaction enthalpies moved by a mean of 0.1 kJ/mol (0.04%). That leaves out 1 whose repeat hadn't ended.", "products_less_reactants": {"enthalpy_at_298_K_kJ_per_mol": {"ωB97M-V": 98.4, "PBE0-D3(BJ)": 103.2, "r²SCAN-D4": 105.1, "ωB97M(2)": 99.9, "CCSD(T)": 101.2}, "agreement": "The 5 values agree on its sign. They span 7 kJ/mol, or 7% of ωB97M-V's.", "its_parts_kJ_per_mol": {"ωB97M-V electronic energy": 105.2, "spin–orbit shift": 0.0, "PBE0-D3(BJ) zero-point energy": -7.1, "heating to 298 K": 0.2}, "PBE0-D3(BJ)_entropy_at_298_K_J_per_mol_K": 161, "ωB97M-V_Gibbs_energy_at_1_bar_kJ_per_mol": {"298 K": 50, "500 K": 17, "700 K": -16}, "D3(BJ)_dispersion's_part_of_PBE0's_value_kJ_per_mol": 12.6}, "ceilings_on_the_rate": {"method": "A rough ceiling, as no path was searched: the equilibrium constant, times the rate at which the two products would rejoin if every collision of hard spheres 5 Å across did so, and at most kT/h. A barrier to rejoining, a change of spin or the need to line up makes the real rate lower, perhaps by powers of ten. It's the forward rate alone, in the high-pressure limit, so a small molecule at a reactor's pressure can be far slower, and a surface far faster. The rates aren't checked against measurements, and an error of 10 kJ/mol changes one 8-fold at 300 °C. The methods share their entropies, whose error can be tenfold too, and isn't in the spread.", "200 °C": {"log10_of_the_rate_per_s": {"ωB97M-V": 7.0, "PBE0-D3(BJ)": 6.5, "r²SCAN-D4": 6.3, "ωB97M(2)": 6.8, "CCSD(T)": 6.7}, "spread_across_methods_in_powers_of_ten": 0.7, "in_ωB97M-V": {"set_by": "the products' parting", "ΔH_kJ_per_mol": 96, "log10_of_the_prefactor_of_exp(−ΔH/RT)_per_s": 17.6}}, "300 °C": {"log10_of_the_rate_per_s": {"ωB97M-V": 8.9, "PBE0-D3(BJ)": 8.4, "r²SCAN-D4": 8.3, "ωB97M(2)": 8.7, "CCSD(T)": 8.6}, "spread_across_methods_in_powers_of_ten": 0.6, "in_ωB97M-V": {"set_by": "the products' parting", "ΔH_kJ_per_mol": 95, "log10_of_the_prefactor_of_exp(−ΔH/RT)_per_s": 17.5}}, "400 °C": {"log10_of_the_rate_per_s": {"ωB97M-V": 10.2, "PBE0-D3(BJ)": 9.8, "r²SCAN-D4": 9.7, "ωB97M(2)": 10.1, "CCSD(T)": 10.0}, "spread_across_methods_in_powers_of_ten": 0.5, "in_ωB97M-V": {"set_by": "the products' parting", "ΔH_kJ_per_mol": 93, "log10_of_the_prefactor_of_exp(−ΔH/RT)_per_s": 17.4}}}, "species": [{"species": "[GaH2Br]2", "name": "bromodihydridogallium dimer", "formula": "H4Br2Ga2", "spin": "singlet", "starts_relaxed": {"by the learned potential": 48, "by DFT, until clearly higher": 7}, "in_PBE0-D3(BJ)": {"bonds_to_the_centre": [{"ligand": "H", "count": 4, "distances_Å": {"Ga–H": 1.536}, "bond_order": 0.94, "relaxed_force_constant_N_per_m": 244, "ligand's_intrinsic_charge_e": -0.13}, {"ligand": "Br", "count": 2, "binds": "bridging", "distances_Å": {"Ga–Br": [2.507, 2.507]}, "sum_of_those_bonds'_orders": 1.21, "ligand's_intrinsic_charge_e": -0.18}], "angles_degrees": {"Br–Ga–Br": [92], "Br–Ga–H": [105, 106], "H–Ga–H": [134]}, "distance_between_the_centres_Å": 3.36, "bond_order_between_the_centres": 0.05, "centre's_charge_e": {"intrinsic": 0.45, "Bader": 1.25}, "dipole_moment_D": 0.24, "highest_filled_level_eV": -8.19, "orbital_gap_eV": 7.13, "zero_point_energy_kJ_per_mol": 81.2, "entropy_at_298_K_J_per_mol_K": 391, "strongest_harmonic_infrared_bands_[cm⁻¹,km/mol]": [[196, 58], [684, 256], [696, 352], [2040, 125], [2061, 286]], "atoms_Å": "Ga 0.000 0.000 0.000; H -0.721 1.101 0.792; H 0.510 -1.408 0.345; Br -1.274 -0.272 -2.141; Ga 0.975 -0.007 -3.216; H 1.590 -1.415 -3.214; H 0.817 1.092 -4.278; Br 1.908 1.118 -1.177"}}, {"species": "GaH2Br", "name": "bromodihydridogallium", "formula": "H2BrGa", "spin": "singlet", "starts_relaxed": {"by the learned potential": 16, "by DFT, until clearly higher": 3}, "in_PBE0-D3(BJ)": {"bonds_to_the_centre": [{"ligand": "H", "count": 2, "distances_Å": {"Ga–H": 1.541}, "bond_order": 0.92, "relaxed_force_constant_N_per_m": 240, "ligand's_intrinsic_charge_e": -0.15}, {"ligand": "Br", "count": 1, "distances_Å": {"Ga–Br": 2.284}, "bond_order": 1.08, "relaxed_force_constant_N_per_m": 199, "ligand's_intrinsic_charge_e": -0.27}], "angles_degrees": {"Br–Ga–H": [115], "H–Ga–H": [130]}, "centre's_charge_e": {"intrinsic": 0.57, "Bader": 1.25}, "dipole_moment_D": 1.89, "highest_filled_level_eV": -8.02, "orbital_gap_eV": 6.13, "zero_point_energy_kJ_per_mol": 37.1, "entropy_at_298_K_J_per_mol_K": 276, "strongest_harmonic_infrared_bands_[cm⁻¹,km/mol]": [[300, 37], [612, 69], [731, 182], [2028, 68], [2040, 175]], "atoms_Å": "Ga 0.000 0.000 0.000; H -0.336 -0.217 -1.488; H 1.034 0.939 0.651; Br -1.220 -1.262 1.462"}}], "notes_on_the_results": {"remarks": ["The dimer is bridged by 2 Br."]}, "run_times": ["search over shapes, conformers and spins, with the learned potential OrbMol-v2, 2 runs (4 to 8 atoms): 10 to 73 s each on 4 vCPUs (AMD EPYC, Intel Xeon).", "PBE0-D3(BJ) relaxations and vibrations, in the DFT code, 2 runs (4 to 8 atoms): 113 to 970 s each on 4 vCPUs (AMD EPYC).", "single points in four functionals, with PBE0's charges and bond orders, in the DFT code, 2 runs (4 to 8 atoms): 31 to 122 s each on 4 vCPUs (AMD EPYC).", "CCSD(T) in a triple-zeta basis, and MP2 in a quadruple-zeta one, in the DFT code (8 atoms): 75 s on 16 vCPUs (AMD EPYC).", "CCSD(T) in a triple-zeta basis, and MP2 in a quadruple-zeta one, in the DFT code (4 atoms): 11 s on 8 vCPUs (AMD EPYC)."]}